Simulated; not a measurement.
{"what": "Modifying a surface, as before an etch: O replaced by 2 Br, on a rearranged form of bare anatase TiO₂(001)", "coverage": "7 exchanges in the cell, which is 5.5 per nm², or 7/9 for each (1×1) cell of the unreconstructed face", "series": "The coverage changes, through 1, 2, 4, 7 and 9 in the cell.", "method": "Plane-wave PAW DFT in our DFT code, with a smooth cutoff centred on 570 eV, a Γ-centred 2×2 mesh, a dipole correction, and Gaussian smearing of 0.02 eV, extrapolated to zero. Slabs and gases were relaxed in r²SCAN+rVV10. RPBE, rev-vdW-DF2 and HSE06 are single points on the r²SCAN+rVV10 structures and lattice, and of those only rev-vdW-DF2 has dispersion. The cell keeps the untreated lattice, so a modified layer can be strained. Energies have no zero-point, thermal or spin–orbit terms, and none is a barrier. Each slab's energy had a search for lower electronic states, spin-polarised ones included (a lighter one in HSE06). Each gas is the lowest of a few shapes, in each functional's own lowest spin, which needn't be the measured ground state.", "starting_surface": "Ti₃₆O₇₂, over 128.3 Å². The slab was cut from the bulk crystal, with 4 trilayers, of which the lowest 2 are held. Its back is bare and relaxed. This slab is the plain cut, which leaves out any reconstruction of the real clean face. An adsorbate can open its strained Ti–O–Ti bridges. All that, and any count in its name, describes the surface as it was first made. A further search with nothing added, on learned potentials and then in DFT, found a rearranged form, which is the start here. Its energy against the first, in eV a cell, is -0.79 in r²SCAN+rVV10, -2.06 in RPBE and -0.95 in rev-vdW-DF2. Back bonds broken: 8 Ti–O. New ones: 3 Ti–O. Atoms other than H, N, O, S and halogens that lie over 1.2 Å from the first places that they best match: 2 Ti (up to 2.6 Å). Its top, from which heights count, lies 1.7 Å above the first form's. A real surface needn't have this form.", "search": "Basin hopping with short anneals, on the learned potentials PET-MAD-XS and PET-MAD-S (1.6), which have no spin, tried 11,448 structures, with the added atoms on the surface, in its bonds and beneath it. From the lowest, 200 more were tried on another learned potential. The lowest from a search that began on the surface as it was first made was a start and a candidate too. The lowest structures at a neighbouring coverage (after a further search) and with other added elements were also tried here, first on a learned potential. The surface's own atoms could move, but none was added or lost beyond the exchange, which fixes only the net composition. A structure didn't count if a molecule had come off, if two like added atoms had bonded, if one lay among the held atoms, or if it stood over 6 Å above the starting top. DFT calculated 21 of them and relaxed 17, with PET-MAD-S choosing the optimiser's steps. The lowest in this cell needn't be the real surface's form, nor one that it can reach.", "known_errors": "This surface's values haven't been checked against measurements. On elemental metals, r²SCAN+rVV10 overbound 14 measured adatoms by a mean 12% of their bonds (0.41 eV), and RPBE erred by 5%. Against nine measured enthalpies of reactions among main-group gases, the bare electronic energies were off by a mean 2% (0.16 eV) in r²SCAN+rVV10, 8% in RPBE, 5% in rev-vdW-DF2 and 2% in HSE06. Against four of tungsten's fluorides, which also lack spin–orbit coupling, r²SCAN+rVV10 overbound by a mean 7% (0.9 eV). Removal energies haven't been checked against measurements, and aren't etch rates. They can jump by several eV between coverages, with how well the hole heals. Of about 1,600 whose remaining atoms another calculation also reached, a fifth were over 10% lower with the rest in its lowest known form. RPBE's removal energies can be far below the others'. In one test each on Si, TiN and HfO₂, relaxing the slabs in RPBE at its own volume raised them by 1, 5 and 19% (up to 0.65 eV), which closed under a fifth of that difference. A second search, twice as hard and from another seed, ended over 0.05 eV a cell above or below the first in 3 of 78 plain overlayers, and in 33 of 76 rebuilt layers. Those 33 differed by a median 3% of the mean reaction energy (0.04 eV), and four by over 10%. On the same structures and one k-point, VASP differed from our DFT code by a mean 0.7% in both 173 reaction energies (0.01 eV) and 100 removal energies (0.03 eV). Lower structures can still have been missed. A rebuilt layer's shift of levels depends on the structure that its search ended in, which all the methods share. In 76 such layers a second search moved it by a mean 22% (0.24 eV) in r²SCAN+rVV10, and by up to 2 eV, with a change of sign. It moved 78 plain overlayers' shifts by a mean 4%, and seven of those by 0.05 to 0.5 eV.", "lowest_structure_in_r²SCAN+rVV10": "Back bonds broken in the cell, besides those of the atoms that were exchanged: 1. Added atoms that lie beneath a neighbour: 1. Atoms other than H, N, O, S and halogens that lie over 1.2 Å from the starting places that they best match: 3 Ti (up to 6.8 Å; 3 lifted by over 1.5 Å, and at most 4.0). New bonds among the surface's own atoms: 1 Ti–O.", "reaction_energies_eV (negative is downhill)": [{"reaction": "O(surface) + 2 HBr(g) → 2 Br(surface) + H₂O(g)", "mean_from_the_starting_surface": {"r²SCAN+rVV10": -1.12, "RPBE": -0.65, "rev-vdW-DF2": -0.99, "HSE06": -0.9}, "methods_on_its_sign": "they agree", "mean_from_4_to_7_in_the_cell": {"r²SCAN+rVV10": -0.42, "RPBE": -0.63, "rev-vdW-DF2": -0.48, "HSE06": -0.47}}, {"reaction": "O(surface) + Br₂(g) → 2 Br(surface) + 1/2 O₂(g)", "mean_from_the_starting_surface": {"r²SCAN+rVV10": 0.32, "RPBE": 0.76, "rev-vdW-DF2": 0.55, "HSE06": 0.63}, "methods_on_its_sign": "they agree"}], "taking_off_an_atom": {"about": "The energy to take one atom of the surface into the gas, alone or with ligands from within 5 Å. PET-MAD-S ranked up to 12 unlike atoms that have enough within that reach, mostly with only their own and the nearest others, and DFT relaxed what the easiest of those left behind. That had no further search, so each value is an upper bound on its reaction's energy in this cell. A lone atom was taken from a modified site. Bonds and moves are net changes, since a like atom can drop into the hole. Only these products were tried.", "from_this_surface": [{"leaves_as": "TiBr₄(g)", "its_unpaired_electrons_in_r²SCAN+rVV10": 0, "energy_eV": {"r²SCAN+rVV10": 0.87, "RPBE": -0.38, "rev-vdW-DF2": 0.75, "HSE06": 0.14}, "methods_on_the_sign": "they disagree, though the two with dispersion agree", "bonds_cut": {"Ti–O": 1, "Ti–Br": 1}, "net_bonds_gained_by_the_rest": {"Ti–O": 1}, "its_ligands": "It had 3 of its 4 ligands, and took 1 from other atoms.", "atoms_tried": 3, "largest_move_of_the_rest_Å": 3.6, "with_the_rest_in_its_lowest_known_form": {"about": "Another calculation reached a lower structure of the remaining atoms, by taking TiBr₄ off the surface with O replaced by 2 Br (7 in the cell), in another structure of that surface. Getting there from this one may take several hops, which weren't calculated.", "energy_eV": {"r²SCAN+rVV10": 0.72, "RPBE": -0.48, "rev-vdW-DF2": 0.58, "HSE06": 0.01}}}]}, "the_modified_layer": {"about": "All in r²SCAN+rVV10, as means over each group. For the surface's own atoms, two numbers are the values before and after the modification. Bonds are judged by distance. A back bond joins two of the starting surface's atoms, other than H and terminal groups, and counts as broken once it's 25% longer or another atom has gone into it. ICOHP (more negative for a stronger covalent bond, and not a bond energy) and the bond order ICOBI come from our DFT code's own, still provisional projection, and compare only between bonds of the same elements. Bader's charges are left out where their basins are in doubt. Löwdin's depend on the projection, and show only trends.", "added_atoms": [{"atoms": "12 Br, bonded to 1 Ti", "height_over_those_Å": 1.29, "Bader_charge_e": -0.48, "Löwdin_charge_e": -0.24, "Br–Ti": {"length_Å": 2.347, "range_Å": [2.33, 2.41], "ICOHP_eV": -4.44, "ICOBI": 1.07}}, {"atoms": "1 Br, bonded to 2 Ti", "height_over_those_Å": 1.65, "Bader_charge_e": -0.62, "Löwdin_charge_e": -0.33, "Br–Ti": {"length_Å": 2.643, "ICOHP_eV": -2.48, "ICOBI": 0.46}}, {"atoms": "1 Br, bonded to 1 Ti, with at least one of those over 0.6 Å above it", "height_over_those_Å": -1.42, "Bader_charge_e": -0.5, "Löwdin_charge_e": -0.25, "Br–Ti": {"length_Å": 2.341, "ICOHP_eV": -4.38, "ICOBI": 1.06}}], "lowest_and_highest_added_atom_over_the_starting_top_Å": [-3.01, 4.84], "mean_distance_to_the_nearest_like_added_atom_Å": {"Br": 3.68}, "the_surface's_atoms": [{"atoms": "7 Ti, bonded to 1 Br of the added atoms", "rise_Å": -0.01, "Bader_charge_e": [2.32, 2.24], "change_of_Löwdin_charge_e": -0.11, "back_bonds_an_atom": {"before": 5.1, "kept": 4.1, "lost_in_the_exchange": 1.0}, "kept_back_bonds": {"to": "O", "length_Å": [1.909, 1.908], "ICOHP_eV": [-4.72, -4.73], "ICOBI": [0.715, 0.72]}}, {"atoms": "1 lifted Ti, bonded to 2 Br of the added atoms", "rise_Å": 2.29, "Bader_charge_e": [2.26, 2.1], "change_of_Löwdin_charge_e": -0.24, "back_bonds_an_atom": {"before": 4.0, "kept": 2.0, "lost_in_the_exchange": 2.0}, "kept_back_bonds": {"to": "O", "length_Å": [1.826, 1.796], "ICOHP_eV": [-5.97, -6.17], "ICOBI": [0.991, 0.992]}}, {"atoms": "2 lifted Ti, bonded to 3 Br of the added atoms", "rise_Å": 3.48, "Bader_charge_e": [2.25, 1.99], "change_of_Löwdin_charge_e": -0.36, "back_bonds_an_atom": {"before": 4.0, "kept": 0.5, "broken": 0.5, "lost_in_the_exchange": 3.0, "new": {"O": 0.5}}, "kept_back_bonds": {"to": "O", "length_Å": [2.277, 1.788], "ICOHP_eV": [-2.31, -6.28], "ICOBI": [0.351, 1.034]}}], "broken_back_bonds_in_the_cell": 1}, "levels_eV": {"about": "The edges are the highest filled and lowest empty levels on the mesh, from the vacuum over the top face. The whole slab's are often states of its untreated back, so the upper half's take only levels with a third or more of their weight above about the starting slab's middle, and can jump by 1 eV or more as a level crosses that share. They are a thin slab's, which may be surface states, and aren't the bulk's ionisation energy or electron affinity.", "edges": {"r²SCAN+rVV10": {"before": {"whole_slab": [-7.1, -4.71], "upper_half": [-7.31, -4.43]}, "after": {"whole_slab": [-7.42, -6.03], "upper_half": [-7.42, -5.69]}}, "HSE06": {"before": {"whole_slab": [-7.83, -4.29], "upper_half": [-8.03, -4.0]}, "after": {"whole_slab": [-7.9, -5.69], "upper_half": [-7.9, -5.32]}}}, "rise_of_the_vacuum_level_over_the_held_atoms'_potential": {"r²SCAN+rVV10": 1.32, "RPBE": 1.27, "rev-vdW-DF2": 1.12, "HSE06": 1.4}}, "other_structures": {"others_that_r²SCAN+rVV10_relaxed_to_within_0.01_to_0.2_eV_a_cell": 5}, "structure": {"about": "Relaxed in r²SCAN+rVV10, in Cartesian Å, and without its 54 deepest atoms.", "cell": [[11.325, 0.0, 0.0], [0.0, 11.325, 0.0], [0.0, 0.0, 28.0]], "added": ["Br 6.47 0.74 16.69", "Br 3.23 1.99 15.17", "Br 9.66 8.67 14.20", "Br 9.25 1.08 13.67", "Br 8.64 4.96 13.48", "Br 1.19 6.32 13.47", "Br 1.64 10.23 13.47", "Br 5.41 10.74 13.27", "Br 3.71 2.99 11.57", "Br 0.02 3.16 11.47", "Br 7.57 7.95 11.34", "Br 3.73 7.85 11.27", "Br 5.77 5.26 9.74", "Br 0.00 5.71 8.84"], "others": ["Ti 5.40 1.28 14.69", "O 6.32 2.57 13.86", "Ti 7.85 2.82 12.96", "Ti 0.28 8.41 12.93", "O 7.55 2.64 11.20", "O 11.27 8.52 11.18", "O 11.29 11.28 10.23", "O 7.57 11.24 10.20", "O 3.72 11.23 10.20", "Ti 7.53 1.63 9.71", "Ti 11.30 9.57 9.70", "Ti 3.76 1.61 9.67", "Ti 11.31 1.65 9.66", "Ti 7.54 9.54 9.63", "Ti 3.75 9.53 9.62", "O 5.64 1.76 9.26", "O 9.42 1.85 9.25", "O 1.87 1.82 9.25", "O 1.85 9.38 9.24", "O 5.65 9.42 9.24", "O 9.44 9.38 9.23", "O 3.76 1.87 7.70", "O 11.31 1.81 7.70", "O 7.54 1.89 7.70", "O 3.75 9.36 7.69", "O 11.31 9.45 7.68", "O 7.54 9.36 7.68", "O 3.72 5.66 7.59", "O 7.59 5.67 7.50", "Ti 5.65 5.59 7.36", "Ti 9.41 1.86 7.29", "Ti 1.87 1.85 7.28", "Ti 5.65 1.85 7.28", "Ti 1.84 9.40 7.27", "Ti 9.44 9.40 7.27", "Ti 5.65 9.36 7.27", "Ti 2.06 5.63 7.19", "Ti 9.26 5.63 7.18", "O 5.64 7.50 6.87", "O 1.80 3.75 6.87", "O 9.52 3.75 6.86", "O 9.40 11.29 6.86", "O 5.65 11.28 6.86", "O 1.89 11.29 6.86", "O 5.63 3.73 6.85", "O 1.78 7.50 6.85", "O 9.53 7.51 6.85"]}, "run_times": ["r²SCAN+rVV10 relaxation of the starting surface in our DFT code, with other functionals' single points, 2 runs (108 atoms): 575 to 1,186 s each on 16 vCPUs (AMD EPYC, AMD EPYC 9755).", "r²SCAN+rVV10 relaxations of a gas in our DFT code, with other functionals' single points, 5 runs (2 to 5 atoms): 143 to 800 s each on 8 vCPUs (AMD EPYC).", "relaxations with the treatment undone, on the learned potential PET-MAD-S (1.6): 156 s on 16 vCPUs (AMD EPYC 9755).", "HSE06 single points in our DFT code, from r²SCAN+rVV10's states, 2 runs (108 to 115 atoms): 47 to 95 s each on one H100.", "basin hopping on the learned potentials PET-MAD-XS and PET-MAD-S (1.6), 6 runs (115 atoms): 2,286 to 4,331 s each on 16 vCPUs (AMD EPYC, Intel Xeon).", "random changes to structures, with no calculation: 7 s on 4 vCPUs (Intel Xeon).", "relaxations with a learned potential, and not DFT, 4 runs (115 atoms): 2 to 26 s each on one shared H100.", "r²SCAN+rVV10 relaxations of a coverage's candidates in our DFT code, with other functionals' single points (115 atoms): 9,234 s on 16 vCPUs (AMD EPYC 9755).", "r²SCAN+rVV10 relaxations of the surfaces that products leave behind, in our DFT code, with other functionals' single points (110 atoms): 1,430 s on 16 vCPUs (AMD EPYC 9755)."]}